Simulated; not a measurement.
{"property": "adsorption energy beyond DFT", "adsorbate": "aniline", "adsorbate_name": "aniline", "adsorbate_formula": "C6H7N", "surface": "α-quartz SiO₂(0001) with 9.7 geminal silanols per nm²", "series": ["Adsorption of ammonia and the primary amines, RNH2, on α-quartz SiO₂(0001) with 9.7 geminal silanols per nm², changing the group R", "Adsorption of substituted benzenes on α-quartz SiO₂(0001) with 9.7 geminal silanols per nm², changing the substituent", "Adsorption of aniline on hydroxylated SiO₂, changing its form and face", "Adsorption of aniline on α-quartz SiO₂(0001), changing how the surface is ended"], "definition": "The energy of the slab with one adsorbate, less those of the relaxed clean slab and the free adsorbate, so that a negative one means binding. It has no zero-point, thermal or spin–orbit term.", "slab": "The slab was cut from the bulk crystal, with five planes of Si. Its lowest layers are held at the bulk's places, and their cut bonds are capped with OH. Its top was annealed with the learned potential PET-MAD-S 1.6, and r²SCAN+rVV10 then chose among several forms. Its cell has 35 Si, 84 O and 28 H, and one adsorbate on one side, which is 0.70 per nm².", "structures": "A value beyond DFT is from single points on r²SCAN+rVV10's lattice and structures, and not at its own minimum. The structure with the adsorbate is the lowest found in which it stays whole, from poses that learned potentials proposed. No atom of it is within bonding distance of the surface. It donates 1 hydrogen bond and accepts 1 hydrogen bond.", "methods": {"RPA": "Exact exchange and the RPA's correlation on PBEsol's orbitals, with PAW, cutoffs of 570 eV for the orbitals and 200 eV for the response, and the DFT code's own corrections for that cutoff and for the mesh. It takes the whole slab, without spin, in a cell 24 Å high, with the Γ point, and the free adsorbate in a box. rSE adds renormalised single excitations.", "CCSD(T)-corrected": "The slab's value in RPA+rSE, plus CCSD(T)'s less RPA+rSE's on the slab's atoms that lie round the adsorbate, which are cut alike from the clean slab. With H on their 11 cut bonds they make a cluster of 5 separate pieces, H8O6Si3, H4O3Si, H4OSi and 2 × H2O. CCSD(T) is MP2, extrapolated from triple- and quadruple-zeta sets with half of the counterpoise correction, plus its difference from MP2 in the smaller set, with frozen cores, frozen natural orbitals and a tolerance of 1 meV. The sets are correlation-consistent, with diffuse functions on N and O. The cluster's RPA is extrapolated like its MP2, and its functionals take the larger set.", "the functionals": "Plane-wave PAW DFT, with a dipole correction and Gaussian smearing of 0.01 eV, extrapolated to none. r²SCAN+rVV10 relaxed the slabs at a cutoff of 570 eV with the Γ point. rev-vdW-DF2, RPBE-D3, HSE06-D3 and ωB97M-V are self-consistent single points on those structures, at 510 eV (570 for ωB97M-V). D3 is the dftd3 library's, with zero damping for RPBE and Becke–Johnson damping for HSE06. The free adsorbate is in a box, at Γ, relaxed from a conformer that the learned potential OrbMol chose. The DFT code's cutoffs are the middle of a smooth edge, and its single points have its search for lower electronic states. The slab's runs have no spin, and that with the adsorbate was tested for a magnetic state."}, "known_errors": {"beyond DFT": "Against 14 measured energies of small molecules on hydroxylated silica, CCSD(T)-corrected erred by 0.43 eV (79%) on average, nearly all by binding too strongly, which missed our marks; r²SCAN+rVV10 erred by 0.51 eV (95%) in the same cases. All but one set a powder against the best site of one patch of glass, which is a hollow or a strained Si. In tests of convergence alone, a finer mesh or a higher response cutoff moved the RPA by 0.01 eV (1%) on average. A larger cluster moved the corrected value by 0.01 eV (1%). It also keeps the difference between RPA+rSE in plane waves and in Gaussians, which was 0.02 eV (2%) on average and 0.09 eV at most.", "the functionals": "Against 14 measured energies of small molecules on hydroxylated silica, r²SCAN+rVV10 failed our check. It missed them by 0.51 eV on average (95% of their mean), mostly binding too strongly, and changes between like cases by 0.30 eV (326%). The other methods' errors in the energies were 83% in rev-vdW-DF2, 78% in RPBE-D3, 101% in HSE06-D3 and 93% in ωB97M-V. All but one of those cases set a powder against the best site of a small patch of glass, which has deep hollows and strained Si. They leave out additions across a Si–O bond, by a rule made after the first results. On quartz, the one crystal, r²SCAN+rVV10's error was 5%. In 76 adsorptions of molecules on silicon and, less often, its oxide and nitride, mostly weak ones, the mean differences from our values corrected to CCSD(T) were 8% (0.05 eV) for r²SCAN+rVV10, 10% for rev-vdW-DF2, 12% for ωB97M-V, 15% for RPBE-D3 and 17% for HSE06-D3. In 70 random cases, two searches that were at least as thorough as this one differed by over 0.05 eV in five (by up to 1.2 eV, or about 50%), and in a sixth only one of them found a minimum with the molecule whole. So a lower structure is missed in a few per cent or more. In 25 cases, 1.3 to 2 times the area moved the energy by 0.02 eV on average (1%), and 0.19 at most. In 27 cases on nine crystalline faces, a slab half as thick again moved it by 0.01 eV on average (1%) and 0.08 at most, but on rutile TiO₂(110) the thickness moved it by up to 0.3 eV (12%)."}, "adsorption_energy_eV": {"CCSD(T)-corrected": -0.59, "RPA+rSE": -0.6, "RPA": -0.51, "r²SCAN+rVV10": -0.67, "rev-vdW-DF2": -0.63, "RPBE-D3": -0.58, "HSE06-D3": -0.72, "ωB97M-V": -0.64}, "agreement": "All the methods agree on the sign.", "by_how_much_each_binds_more_than_that_CCSD(T)_value_percent": {"RPA+rSE": 2, "RPA": -14, "r²SCAN+rVV10": 14, "rev-vdW-DF2": 7, "RPBE-D3": -2, "HSE06-D3": 22, "ωB97M-V": 8}, "parts_of_RPA+rSE_eV": {"without_correlation": 0.32, "RPA_correlation": -0.83, "single_excitations": -0.09}, "the_cluster": {"adsorption_energy_on_it_alone_eV": {"r²SCAN+rVV10": -0.28, "ωB97M-V": -0.24, "Hartree–Fock": 0.41, "MP2": -0.29, "RPA": -0.16, "RPA+rSE": -0.24, "CCSD(T)": -0.23}, "the_slab's_CCSD(T)_value_with_r²SCAN+rVV10_in_place_of_RPA+rSE_eV": -0.63, "whole_counterpoise_correction_of_extrapolated_MP2_eV": 0.021, "largest_T1_diagnostic": 0.012, "structure": {"about": "In Å, with z along the outward normal. The cluster's last 11 H are its caps.", "adsorbate": ["N 0.00 0.00 0.00", "C 0.51 -1.24 0.47", "C -0.18 -2.42 0.25", "C 0.37 -3.63 0.66", "C 1.61 -3.67 1.28", "C 2.30 -2.48 1.49", "C 1.76 -1.27 1.08", "H 0.05 0.73 0.70", "H -0.94 -0.06 -0.38", "H -1.16 -2.40 -0.22", "H -0.19 -4.55 0.48", "H 2.03 -4.62 1.60", "H 3.27 -2.50 1.97", "H 2.32 -0.35 1.23"], "cluster": ["Si 0.17 -1.61 -4.83", "O 1.22 -0.52 -4.27", "O -0.33 -2.46 -3.55", "O -1.23 2.23 -3.56", "Si -1.57 -3.39 -3.11", "Si -2.55 1.42 -3.08", "Si 3.07 -4.95 -3.09", "Si 2.23 -0.17 -3.05", "O -2.57 -2.52 -2.14", "O -3.44 2.43 -2.13", "O 2.17 -4.02 -2.09", "O 1.50 0.84 -2.00", "O -1.59 -7.26 -2.11", "H -3.52 -2.75 -2.18", "H -4.39 2.23 -2.10", "H 1.22 -4.21 -2.04", "H 0.90 0.50 -1.26", "H -2.54 -7.45 -2.13", "O -2.05 0.14 -2.24", "O 2.94 -1.44 -2.34", "O 2.02 3.39 -2.32", "O -0.86 -4.63 -2.38", "H -2.40 -0.77 -2.30", "H 2.53 -2.31 -2.16", "H 1.69 2.46 -2.18", "H -1.26 -5.52 -2.23", "H 0.83 -2.46 -5.86", "H -1.02 -0.99 -5.47", "H -0.96 2.74 -4.32", "H -2.37 -3.71 -4.33", "H -3.35 1.12 -4.29", "H 2.23 -5.28 -4.26", "H 4.22 -4.12 -3.55", "H 3.75 -6.08 -2.42", "H 3.38 0.59 -3.60", "H -1.03 -7.78 -2.70", "H 1.55 4.10 -2.77"]}}, "run_times": ["r²SCAN+rVV10 and ωB97M-V on capped clusters or the free adsorbate, in a quadruple-zeta basis, in the DFT code (51 atoms): 12 s on one H200.", "r²SCAN+rVV10 and ωB97M-V on capped clusters or the free adsorbate, in a quadruple-zeta basis, in the DFT code (14 atoms): 4 s on 16 vCPUs (AMD EPYC).", "MP2 on capped clusters or the adsorbate, in triple- and quadruple-zeta bases, in the DFT code (51 atoms): 154 s on one H200.", "MP2 on capped clusters or the adsorbate, in triple- and quadruple-zeta bases, in the DFT code (14 atoms): 9 s on 16 vCPUs (AMD EPYC).", "the RPA on PBEsol's orbitals, for capped clusters or the adsorbate, in triple- and quadruple-zeta bases, in the DFT code (51 atoms): 114 s on one H200.", "the RPA on PBEsol's orbitals, for capped clusters or the adsorbate, in triple- and quadruple-zeta bases, in the DFT code (14 atoms): 9 s on 16 vCPUs (AMD EPYC).", "CCSD(T) on capped clusters or the free adsorbate, in a triple-zeta basis, in the DFT code (51 atoms): 44 s on one H200.", "CCSD(T) on capped clusters or the free adsorbate, in a triple-zeta basis, in the DFT code (14 atoms): 25 s on 16 vCPUs (AMD EPYC).", "the RPA on PBEsol's orbitals, in the DFT code, 2 runs (14 to 161 atoms): 38 to 77 s each on one H200.", "the RPA on PBEsol's orbitals, in the DFT code (147 atoms): 77 s on one H100."]}